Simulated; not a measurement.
{"formula": "In2AlCrO6", "space_group": "R3", "property": "orbital make-up of the electronic states", "method": {"name": "r²SCAN+U (U = 1 eV on Cr), with Löwdin's projections of the states", "program": "our DFT code", "known_error": "In our tests on eleven compounds of Cr to Ni, VASP's U, which acts on other orbitals than our DFT code's, gave the d states 1 to 9 points more of the valence edge, in one made the lowest empty state another band's, and moved the d states' centre up by up to 0.4 eV and the anion's p down by up to 0.6 in the five where those were compared, while another choice of orbitals often changes a share by 10 to 60% of itself."}, "notes": ["Our DFT code projects the states on free atoms' orbitals, made orthogonal by Löwdin's method, and our own script averages over energy, so counts and shares are approximate.", "A shell's centre is the mean energy of the middle 80% of its filled states, over all its element's atoms, and its marks are the means around their 10% and 90% points. Its count includes its share of the bonds, so a formally empty shell has one too.", "What a shell has below the lowest energy that is counted, as in the 2s bands of N, O and F, is left out, so its count can be short.", "Energies are from the valence-band top, and states are counted down to −12 eV, or −17 for In 5s. A shell may have gaps between its marks, so its centre is a mean and needn't be a level. Weight in a distant band can pull a mark far out, and the centre too.", "The U lowers the filled states of the shell that it acts on and raises the empty ones, so these figures depend on its size.", "The shares of the highest filled and the lowest empty state are means over any states that are degenerate with them. Those within 0.3 eV can differ, since a flatter band nearby can outweigh that state.", "The rest of the states lies in shells that aren't named, such as most elements' outer s, or in no orbital, as between the atoms. At the lowest empty state it is so large that the named shells are a poor description. Most metals' empty p shells aren't projected on, so their neighbours' counts and shares take in part of that weight.", "These states are calculated without spin–orbit coupling, which would split In 5p.", "The remaining notes are on the crystal's structure and ground state.", "In our tests on oxides, the gap in r²SCAN with a U missed measured ones by 0.5 eV on average, and was about as often too wide as too narrow.", "r²SCAN+U can choose the wrong magnetic order, or give one to a crystal that really has none."], "caution": "The crystal's structure or ground state is in some doubt; see the notes after the results.", "values": {"filled_shells": {"In 5s": {"electrons_per_atom": 0.5, "centre_eV": -5.57, "lower_mark_eV": -6.6, "upper_mark_eV": -2.6}, "In 5p": {"electrons_per_atom": 0.7, "centre_eV": -3.98, "lower_mark_eV": -5.8, "upper_mark_eV": -1.9}, "Al 3p": {"electrons_per_atom": 0.6, "centre_eV": -4.54, "lower_mark_eV": -5.9, "upper_mark_eV": -2.4}, "Cr 3d": {"electrons_per_atom": 4.1, "centre_eV": -2.13, "lower_mark_eV": -5.4, "upper_mark_eV": -0.2}, "O 2p": {"electrons_per_atom": 5.0, "centre_eV": -3.18, "lower_mark_eV": -5.8, "upper_mark_eV": -1.4}}, "shares_within_0.3_eV_of_the_valence_band_top_percent": {"Cr 3d": 53, "O 2p": 43, "In 5p": 1, "the rest": 2}, "shares_within_0.3_eV_of_the_conduction_band_bottom_percent": {"In 5s": 39, "O 2p": 17, "In 5p": 4, "Al 3p": 1, "Cr 3d": 1, "the rest": 38}, "shares_of_the_highest_filled_state_percent": {"Cr 3d": 51, "O 2p": 45, "In 5p": 1, "the rest": 2}, "shares_of_the_lowest_empty_state_percent": {"In 5s": 40, "O 2p": 15, "In 5p": 1, "the rest": 44}, "other_spins_edge_below_the_valence_band_top_eV": 0.99, "other_spins_edge_above_the_conduction_band_bottom_eV": 0.06, "top_and_bottom_have_opposite_spins": false}, "structure": {"cell": {"a": 5.201, "c": 13.564}, "sites": [["In", "3a", 0, 0, 0], ["In", "3a", 0, 0, 0.5], ["Al", "3a", 0, 0, 0.2175], ["Cr", "3a", 0, 0, 0.7161], ["O", "9b", 0.0572, 0.3388, 0.2875], ["O", "9b", 0.0652, 0.7106, 0.7908]], "relaxed_in": "r²SCAN+U (U = 1 eV on Cr)", "starting_structure": "a calculated one from the Alexandria database"}, "ground_state": {"method": "r²SCAN+U", "program": "our DFT code", "energy_above_hull_meV_per_atom": 53, "magnetic_order": "ferromagnetic", "kind_of_order_is_decided_in_this_method": false}, "notes_on_the_results": {"notes": ["The remaining notes are on the crystal's structure and ground state.", "The magnetic order is undecided, since the lowest states are too close to rank with confidence.", "The gap depends on the order: in r²SCAN+U and on the same k-points, another state, with opposed spins and no net moment, has a gap that is 0.16 eV wider."]}, "run_times": {"this_property": ["Our DFT code, r²SCAN+U single point with density of states (10 atoms, 6×6×6 k-mesh, 13×13×13 k-mesh for the density of states, spin-polarised): 43 s on 16 vCPUs (AMD EPYC)."]}}